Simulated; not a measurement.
{"formula": "UNi2Sn", "space_group": "Fm-3m", "property": "optical response and colour of a metal", "method": {"name": "r²SCAN", "program": "dft", "known_error": "In our tests on 21 metals, its reflectance near 633 nm missed the measured one by 4 percentage points in the median, but by 19 to 28 in copper, TiN and AuAl₂, and in an earlier test by 38 in VN."}, "notes": ["The spectrum is that of independent particles, without local fields or spin–orbit coupling. The free electrons' damping isn't calculated, but taken as 0.1 eV. The transitions between bands are smeared by 0.1 eV, and their lifetimes, which would smooth peaks and dips, are left out.", "A reflectance is a flat surface's at normal incidence, and the colour is that of its mirror reflection in daylight. They and ε are means over polarisations. The film is free-standing and has that mean ε, and the sunlight is AM1.5G. The sphere is far smaller than the wavelength, and a value for a range is a mean over photon energy.", "These are the figures of the magnetic order that is given, and can change much with that order. The plasma energy and colour can be far off if the moments are false. Correlation, which makes the electrons of a narrow f band heavier, is left out, so the real plasma energies are probably lower. Its magnetic order, with its orbitals, has less symmetry than the structure, and so adds to any difference between polarisations. Domains, or warmth, would average that part out. r²SCAN misplaces the f levels of uranium, so the transitions from or to them are unreliable.", "The lowest plasmon is taken as the first energy at which ε₁ rises through zero with an ε₂ under 2, or under 5 if that zero is sharp. The strongest peak of energy loss can lie far higher. Over 8 eV ε₁ often grazes zero, so the plasmon can be many eV wide, and another zero could have counted. Its energy hasn't been tested against measurement.", "The remaining notes are on the crystal's structure and ground state.", "A partly filled 5f shell has several states in r²SCAN, and a calculation can end in one that is up to 0.1 eV per atom above the lowest, with another gap and another ranking of the magnetic orders. In our tests, r²SCAN's volumes for metals with moments on uranium ran from 4% too small to 7% too large.", "DFT can miss strong correlation in the 5f bands of uranium, so the real states at the Fermi level may be quite different.", "r²SCAN can give a metal moments that are too large, or that the real one lacks, and can choose the wrong order."], "caution": "The crystal's structure or ground state is in some doubt; see the notes after the results.", "structure": {"cell": {"a": 6.486}, "sites": [["U", "4a", 0, 0, 0], ["Ni", "8c", 0.25, 0.25, 0.25], ["Sn", "4b", 0.5, 0.5, 0.5]], "relaxed_in": "r²SCAN", "starting_structure": "a measured one from the Crystallography Open Database"}, "values": {"unscreened_plasma_energy_of_free_electrons_eV": 2.65, "polarisation_of_plasmon_and_onset": "in the direction in which the crystal conducts best", "lowest_plasmon_eV": 15.1, "interband_onset_eV": null, "reflectance_percent": {"450 nm": 41, "550 nm": 51, "633 nm": 50, "650 nm": 50}, "permittivity_at_633_nm": {"ε1": 2.9, "ε2": 18}, "interband_ε2": {"0.5 eV": 59, "0.75 eV": 63, "1 eV": 43, "1.25 eV": 33, "1.5 eV": 21, "2 eV": 18, "3 eV": 12, "5 eV": 13}, "colour_CIELAB": {"L*": 76, "a*": -3, "b*": 8, "C*": 9}, "sunlight_absorbed_by_an_opaque_piece_percent": 45, "daylight_through_a_10_nm_film_percent": 26, "width_of_hyperbolic_range_eV": null, "absorption_of_a_small_sphere_in_water_um2_per_um3": {"400 to 700 nm": 16, "700 to 1350 nm": 5.6}, "mean_interband_ε2_from_800_to_2500_nm": 44}, "ground_state": {"method": "r²SCAN", "program": "dft", "energy_above_hull_meV_per_atom": 49, "magnetic_order": "antiferromagnetic"}, "notes_on_the_results": {"notes": ["The free electrons' plasma energy is 2.65 eV (2.8 along a, 2.8 along b and 2.3 along c). The plasmon is given for light polarised in the direction in which the crystal conducts best. That polarisation's ε₁ first rises through zero at 0.46 eV, but with an ε₂ of 69 that is too damped to count as a plasmon. The lowest zero that is sharp, or has little loss, is the plasmon at 15.10 eV.", "Up to 8 eV, the mean ε₂ of the transitions between bands has a local peak of 16 at 4.2 eV. For light polarised in the direction in which the crystal conducts best, the ε₂ of the transitions between bands is already over 1 at 0.3 eV, the lowest energy that is looked at, so no onset is given. A clear window, in which it stays under 1 just above the plasmon, is looked for only where the plasmon lies under 5 eV.", "At 633 nm, depending on the polarisation, the reflectance runs from 48 to 51%, a contrast of 3 points.", "The absorption of a small sphere of it in water has no strong, clear peak between 0.5 and 5 eV, but rises to 39 μm² per μm³ by 5 eV. The sphere's plasmon needs ε₁ near −3.5 and a small ε₂.", "From 2.27 eV to 2.66 eV, ε₁ is negative for one polarisation and positive for another, and that is the widest of several such stretches. But to count as hyperbolic it has to be larger in size than ε₂ in both, and no such range is 0.05 eV wide. Within that stretch it comes nearest at 2.56 eV, where ε is −1.1 + 15i along c and 1.4 + 13i along b.", "The order of its spins splits polarisations that the structure makes alike, so its contrast between polarisations and any hyperbolic range may owe something to that order, and aren't given as values.", "The remaining notes are on the crystal's structure and ground state.", "The ground state's moments on uranium are the spins alone, without the orbital moments that spin–orbit coupling brings. The real moments on uranium, and their order, may be quite different, and in many such metals they vanish.", "In its magnetic order, a distortion strains the crystal by up to 1.4%, which is averaged out in the structure that is given."]}, "run_times": {"this_property": ["r²SCAN single point with independent-particle optics (8 atoms, 640 k-points, 85 empty bands, spin-polarised): 77 min on 4 vCPUs (AMD EPYC)."]}}